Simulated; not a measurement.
{"formula": "Y3Zn3Al8", "space_group": "Immm", "property": "electric field gradients and quadrupole couplings", "method": {"name": "r²SCAN", "program": "dft", "known_error": "In our tests on 74 crystals, 83 quadrupole couplings of various elements lay typically 10% from the measured ones, and within 25% four times in five, though small ones can be far off."}, "notes": ["The gradients are for atoms at rest. Vzz is the tensor's principal value of largest size. A coupling is the size of eQVzz/h, for the isotope's tabulated quadrupole moment Q (Stone, IAEA, INDC(NDS)-0833, 2021). A site's number counts its element's sites in the structure's order."], "caution": "Some of these results are doubtful; see the notes after them.", "values": {"sites": {"Y1": {"Vzz_1e21_V_per_m2": -2.63, "asymmetry": 0.05}, "Y2": {"Vzz_1e21_V_per_m2": 1.62, "asymmetry": 0.72}, "Zn1": {"Vzz_1e21_V_per_m2": -3.1, "asymmetry": 0.23, "isotope": "67Zn", "quadrupole_coupling_size_MHz": 9.14, "highest_NQR_line_MHz": 2.71}, "Zn2": {"Vzz_1e21_V_per_m2": 1.55, "asymmetry": 0.43, "isotope": "67Zn", "quadrupole_coupling_size_MHz": 4.58, "highest_NQR_line_MHz": 1.33}, "Al1": {"Vzz_1e21_V_per_m2": 1.83, "asymmetry": 0.72, "Vzz_axis": "at 71° to its shortest bond (to Al)", "isotope": "27Al", "quadrupole_coupling_size_MHz": 6.5, "highest_NQR_line_MHz": 1.8}, "Al2": {"Vzz_1e21_V_per_m2": 0.67, "asymmetry": 0.21, "Vzz_axis": "at 76° to its shortest bond (to Zn)", "isotope": "27Al", "quadrupole_coupling_size_MHz": 2.38, "highest_NQR_line_MHz": 0.707}}}, "structure": {"cell": {"a": 4.282, "b": 9.944, "c": 12.321}, "sites": [["Y", "2a", 0, 0, 0], ["Y", "4i", 0, 0, 0.3139], ["Zn", "2d", 0.5, 0, 0.5], ["Zn", "4h", 0, 0.209, 0.5], ["Al", "8l", 0, 0.2804, 0.1305], ["Al", "8l", 0, 0.3697, 0.3385]], "relaxed_in": "r²SCAN", "starting_structure": "a calculated one from the Alexandria database"}, "ground_state": {"method": "r²SCAN", "program": "dft", "energy_above_hull_meV_per_atom": 55, "magnetic_order": "none"}, "notes_on_the_results": {"notes": ["By Löwdin's projections, Al1's p orbital along the axis of Vzz holds 0.78 electrons, and the two across it 0.86 each on average; Al2's p orbital along the axis of Vzz holds 0.76 electrons, and the two across it 0.84 each on average. These counts move charge from anions to cations, so they compare only between sites with like neighbours, and to about 0.03 electron. In our tests an imbalance of under 0.2 electron followed the gradient poorly.", "At Y1, Y2, Zn1 and Zn2, a coarser mesh of k-points may change the gradient by up to a quarter, or by 0.04 × 10²¹ V/m² where it is small."]}, "run_times": {"this_property": ["r²SCAN single point with electric field gradients, 2 runs (14 atoms): 9 s (375 k-points) and 13 s (768 k-points) on 16 vCPUs (AMD EPYC).", "r²SCAN single point (14 atoms, 375 k-points): 11 s on 16 vCPUs (AMD EPYC).", "Together these used 8.8 vCPU-minutes."]}}